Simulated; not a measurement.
{"formula": "CaPO3", "space_group": "P2_1/c", "property": "electric field gradients and quadrupole couplings", "method": {"name": "r²SCAN", "program": "dft", "known_error": "In our tests on 74 crystals, 83 quadrupole couplings of various elements lay typically 10% from the measured ones, and within 25% four times in five, though small ones can be far off."}, "notes": ["The gradients are for atoms at rest. Vzz is the tensor's principal value of largest size. A coupling is the size of eQVzz/h, for the isotope's tabulated quadrupole moment Q (Stone, IAEA, INDC(NDS)-0833, 2021). A site's number counts its element's sites in the structure's order.", "The remaining notes are on the crystal's structure and ground state.", "The gap in r²SCAN is typically 20 to 30% too narrow, by our tests."], "values": {"sites": {"Ca": {"Vzz_1e21_V_per_m2": 1.96, "asymmetry": 0.66, "isotope": "43Ca", "quadrupole_coupling_size_MHz": 1.94, "highest_NQR_line_MHz": 0.396}, "P": {"Vzz_1e21_V_per_m2": 1.49, "asymmetry": 0.36}, "O1": {"Vzz_1e21_V_per_m2": 7.04, "asymmetry": 0.41, "Vzz_axis": "towards a neighbouring P", "isotope": "17O", "quadrupole_coupling_size_MHz": 4.36, "highest_NQR_line_MHz": 1.27}, "O2": {"Vzz_1e21_V_per_m2": 7.45, "asymmetry": 0.48, "Vzz_axis": "towards a neighbouring P", "isotope": "17O", "quadrupole_coupling_size_MHz": 4.61, "highest_NQR_line_MHz": 1.33}, "O3": {"Vzz_1e21_V_per_m2": 7.36, "asymmetry": 0.45, "Vzz_axis": "towards a neighbouring P", "isotope": "17O", "quadrupole_coupling_size_MHz": 4.55, "highest_NQR_line_MHz": 1.32}}}, "structure": {"cell": {"a": 5.927, "b": 5.381, "c": 10.55, "beta": 114.09}, "sites": [["Ca", "4e", 0.2104, 0.0534, 0.1851], ["P", "4e", 0.3378, 0.5775, 0.417], ["O", "4e", 0.1836, 0.6944, 0.4877], ["O", "4e", 0.1801, 0.1284, 0.8204], ["O", "4e", 0.443, 0.7523, 0.3398]], "relaxed_in": "r²SCAN", "starting_structure": "a calculated one from the Alexandria database"}, "ground_state": {"method": "r²SCAN", "program": "dft", "energy_above_hull_meV_per_atom": 107, "magnetic_order": "none"}, "notes_on_the_results": {"notes": ["By Löwdin's projections, O1's p orbital along the axis of Vzz holds 1.56 electrons, and the two across it 1.76 each on average; O2's p orbital along the axis of Vzz holds 1.56 electrons, and the two across it 1.77 each on average; O3's p orbital along the axis of Vzz holds 1.56 electrons, and the two across it 1.76 each on average. These counts move charge from anions to cations, so they compare only between sites with like neighbours, and to about 0.03 electron. In our tests such counts followed large changes of a gradient, but not always those of about 10%."]}, "run_times": {"this_property": ["r²SCAN single point with electric field gradients (20 atoms, 120 k-points): 9 s on 16 vCPUs (AMD EPYC).", "r²SCAN single point (20 atoms, 120 k-points): 9 s on 16 vCPUs (Intel Xeon).", "Together these used 4.8 vCPU-minutes."]}}